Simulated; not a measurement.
{"formula": "KHS2O7", "space_group": "P2_1/c", "property": "dielectric response", "method": {"name": "r²SCAN perturbation theory, at 0 K", "program": "dft"}, "notes": ["Any group that turns in the real crystal, and would add to the static permittivity, is held here in one orientation.", "The indices and the reflectance, at normal incidence, hold well below the gap and above the vibrations, and the polarisability is by Clausius and Mossotti's relation. A single permittivity is a mean over directions, and the single index and the reflectance follow from the mean electronic permittivity. The principal indices are listed lowest first, and the birefringence is their spread.", "Tensors have x along a and y in the plane of a and b, and a Born tensor is that of the atom at its site's listed position, with a row for each direction of the field. An element's sites are numbered in the structure's order.", "The listed frequencies are harmonic, at Γ and transverse, with each degenerate set given once. Stability away from Γ wasn't calculated.", "The remaining notes are on the crystal's structure and ground state.", "The gap in r²SCAN is typically 20 to 30% too narrow, by our tests."], "caution": "Some of these results are doubtful; see the notes after them.", "values": {"static_permittivity": 5.05, "electronic_permittivity": 2.22, "ionic_permittivity": 2.82, "refractive_index": 1.49, "principal_refractive_indices": [1.462, 1.497, 1.512], "birefringence": 0.05, "reflectance_below_the_gap": 0.039, "electronic_polarisability_Å3_per_formula_unit": 10.4, "static_permittivity_tensor": [[6.19, 0, 0.05], [0, 4.29, 0], [0.05, 0, 4.65]], "electronic_permittivity_tensor": [[2.27, 0, -0.02], [0, 2.14, 0], [-0.02, 0, 2.26]], "born_charges_e": [{"site": "K", "mean": 1.27, "tensor": [[1.28, -0.01, 0.07], [-0.03, 1.3, 0.01], [0.07, -0.03, 1.23]]}, {"site": "H", "mean": 0.88, "tensor": [[0.79, -0.17, 0.62], [-0.3, 0.42, -0.44], [0.73, -0.29, 1.44]]}, {"site": "S1", "mean": 3.23, "tensor": [[3.52, 0.23, 0.06], [-0.1, 2.89, -0.11], [-0.71, -0.11, 3.28]]}, {"site": "S2", "mean": 3.2, "tensor": [[3.34, -0.27, -0.78], [0.14, 2.99, -0.26], [-0.07, -0.19, 3.29]]}, {"site": "O1", "mean": -1.18, "tensor": [[-1.36, 0.44, -0.43], [0.35, -1.03, 0.3], [-0.14, 0.25, -1.15]]}, {"site": "O2", "mean": -1.12, "tensor": [[-0.85, 0.13, 0.01], [-0.1, -1.63, 0.16], [0.15, 0.1, -0.89]]}, {"site": "O3", "mean": -1.06, "tensor": [[-1.12, -0.01, -0.2], [0.02, -0.75, 0.09], [-0.47, 0.03, -1.3]]}, {"site": "O4", "mean": -1.33, "tensor": [[-0.97, 0.05, -0.16], [0.11, -0.79, 0.08], [-0.17, -0.14, -2.23]]}, {"site": "O5", "mean": -1.49, "tensor": [[-2.1, -0.27, 1.02], [-0.29, -0.78, 0.09], [0.9, 0.1, -1.6]]}, {"site": "O6", "mean": -1.14, "tensor": [[-1.42, 0.44, 0.08], [0.51, -1.15, 0.01], [0.1, -0.11, -0.85]]}, {"site": "O7", "mean": -1.27, "tensor": [[-1.11, -0.58, -0.29], [-0.46, -1.48, -0.36], [-0.4, -0.26, -1.22]]}], "infrared_active_frequencies_cm-1": [39, 51, 61, 69, 81, 82, 85, 88, 99, 102, 109, 120, 134, 135, 143, 151, 158, 179, 180, 221, 221, 305, 305, 313, 314, 317, 318, 434, 436, 495, 496, 520, 521, 528, 530, 545, 545, 577, 584, 631, 634, 675, 678, 784, 790, 857, 858, 933, 948, 1073, 1074, 1197, 1198, 1274, 1283, 1318, 1319, 1324, 1352, 1400, 1415, 2720, 2729], "permittivity_that_each_adds": [0.0, 0.01, 0.22, 0.07, 0.04, 0.02, 0.05, 0.02, 0.39, 0.26, 0.07, 0.18, 0.13, 0.25, 0.03, 0.0, 0.0, 0.0, 0.02, 0.01, 0.15, 0.0, 0.0, 0.0, 0.05, 0.0, 0.01, 0.0, 0.01, 0.02, 0.0, 0.01, 0.26, 0.0, 0.02, 0.03, 0.01, 0.02, 0.02, 0.02, 0.0, 0.05, 0.01, 0.08, 0.0, 0.02, 0.0, 0.02, 0.01, 0.0, 0.01, 0.01, 0.03, 0.04, 0.0, 0.01, 0.0, 0.02, 0.01, 0.01, 0.01, 0.01, 0.05], "other_optical_frequencies_cm-1": [52, 59, 64, 70, 72, 73, 77, 84, 85, 87, 92, 94, 107, 107, 114, 124, 124, 140, 143, 150, 174, 180, 214, 218, 304, 305, 311, 312, 320, 321, 434, 435, 469, 470, 525, 526, 532, 535, 558, 564, 576, 577, 640, 643, 684, 689, 781, 785, 862, 871, 925, 929, 1082, 1085, 1181, 1191, 1260, 1260, 1313, 1314, 1323, 1331, 1406, 1413, 2717, 2722], "highest_polar_longitudinal_frequency_cm-1": 2822}, "structure": {"cell": {"a": 7.229, "b": 10.523, "c": 8.332, "beta": 107.99}, "sites": [["K", "4e", 0.158, 0.2041, 0.0375], ["H", "4e", 0.3971, 0.554, 0.2144], ["S", "4e", 0.1716, 0.5571, 0.8868], ["S", "4e", 0.4076, 0.5986, 0.6696], ["O", "4e", 0.0083, 0.6286, 0.7845], ["O", "4e", 0.1789, 0.0753, 0.3466], ["O", "4e", 0.2286, 0.5989, 0.5349], ["O", "4e", 0.2211, 0.5871, 0.0652], ["O", "4e", 0.3685, 0.6226, 0.8453], ["O", "4e", 0.4415, 0.1868, 0.8276], ["O", "4e", 0.4831, 0.0394, 0.1834]], "relaxed_in": "r²SCAN", "starting_structure": "a calculated one from the Materials Project"}, "ground_state": {"method": "r²SCAN", "program": "dft", "energy_above_hull_meV_per_atom": 0, "magnetic_order": "none"}, "notes_on_the_results": {"notes": ["Of the 2.82 that the ions add to the mean permittivity, 0.39 comes from the vibration at 99 cm⁻¹ (kinetic energy 62% K and 31% O), 0.26 from that at 521 cm⁻¹ (51% O and 49% S) and 0.26 from that at 102 cm⁻¹ (48% K and 46% O). The lowest vibration that adds 0.1 or more is at 61 cm⁻¹ (67% O, 19% S and 14% K), and adds 0.22. The polar vibrations' mean frequency, weighted by what each adds and taken over inverse squares, is 117 cm⁻¹.", "The lowest optical vibration's kinetic energy is 63% O and 32% S, and the highest one's 93% H.", "A proton lies in a short hydrogen bond, which harmonic vibrations describe poorly.", "The structure's symmetry forbids piezoelectricity."], "on_the_method": {"known_error": "In our tests against measurements, in r²SCAN, electronic permittivities of main-group and closed-shell compounds were typically 4% too high (65 crystals), and static ones under 20 were 4% off (85, mostly measured at room temperature), but no tested crystal was molecular or hydrogen-bonded."}}, "run_times": {"this_property": ["r²SCAN DFPT Γ-point phonons, permittivity and Born charges with their ground state (44 atoms, 20 k-points, further k-points of its own for the field's response): 2.8 min on 16 vCPUs (Intel Xeon)."]}}